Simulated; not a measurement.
{"formula": "Hf4C3As", "space_group": "P6_3/mmc", "property": "plasma frequency and Fermi velocity", "method": {"name": "r²SCAN", "program": "The DFT code and BoltzTraP2 26.3.1", "known_error": "In our tests on 28 metals, its plasma frequencies missed the measured ones by 13% in the median and were mostly too high, most of all in the magnets Fe and FeSn, at 1.7 and 2.6 times the measured."}, "notes": ["BoltzTraP2 interpolated the bands from 588 irreducible k-points. The sums over the Fermi surface are at 300 K, without spin–orbit coupling. The plasma frequency is Drude's, unscreened. All electrons are taken to have one mean free path λ, which isn't calculated. Correlations that make electrons heavier are left out."], "structure": {"cell": {"a": 3.364, "c": 23.045}, "sites": [["Hf", "4e", 0, 0, 0.1672], ["Hf", "4f", "1/3", "2/3", 0.0556], ["C", "2a", 0, 0, 0], ["C", "4f", "1/3", "2/3", 0.6173], ["As", "2c", "1/3", "2/3", 0.25]], "relaxed_in": "r²SCAN", "starting_structure": "a calculated one from the Open Quantum Materials Database"}, "values": {"plasma_frequency_eV": 4.11, "rms_fermi_velocity_1e5_m_per_s": 6.79, "resistivity_times_mean_free_path_1e-16_ohm_m2": 20.1, "lowest_plasma_frequency_eV": 1.93, "highest_plasma_frequency_eV": 4.85, "resistivity_times_mean_free_path_along_best_axis_1e-16_ohm_m2": 14.4, "resistivity_times_mean_free_path_along_worst_axis_1e-16_ohm_m2": 91.8}, "ground_state": {"method": "r²SCAN", "program": "dft", "energy_above_hull_meV_per_atom": 0, "magnetic_order": "none"}, "notes_on_the_results": {"notes": ["The plasma frequency is 4.85 eV in the ab plane and 1.93 along c, with a root mean square of 4.11. On their own k-mesh, these sums have 0.20 states per eV and atom at the Fermi level.", "The resistivity times λ is 14.4 × 10⁻¹⁶ Ω m² in the ab plane and 91.8 along c, with a harmonic mean of 20.1."]}, "run_times": {"this_property": ["r²SCAN single point with band energies, 7 runs (16 atoms, 288 k-points): from 11 s (bands at 48 k-points) to 95 s (bands at 320 k-points) on 16 vCPUs, summing to 3.8 min.", "BoltzTraP2, band interpolation and Boltzmann transport, 4 runs (16 atoms, 7 bands): from 7 s (48 irreducible k-points) to 10 s (588 irreducible k-points) on 4 vCPUs (AMD EPYC), summing to 33 s.", "Together these used 63 vCPU-minutes."]}}